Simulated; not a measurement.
{"formula": "Li2Ti6O13", "space_group": "C2/m", "property": "Seebeck coefficient against doping and temperature", "of": {"carriers": "holes"}, "method": {"name": "Boltzmann equation at a constant relaxation time, on HSE06's bands with spin–orbit coupling, as our own script fitted them to its levels and r²SCAN's", "program": "The DFT code and BoltzTraP2 26.3.1", "known_error": "In our only tests with gaps over 1 eV in r²SCAN, on three oxides and TiCoSb, whose gaps reach 2.2 eV, it fell short of all 14 measured coefficients, typically by a third. Our checks add no k-points between the lines that a note describes, so a value can occasionally be off by several times what they show, above all where many bands cross near an edge, as in a supercell."}, "notes": ["Each mass is that of one parabolic band with as many holes and the same conductivity or Seebeck coefficient.", "The values without an axis are for grains of all orientations side by side. In so low a symmetry the axes are the conductivity's principal ones, which are found anew at each doping and temperature.", "While one sign of carrier conducts, the coefficient depends on how the relaxation time changes with energy, and not on its length. The second set of values has scattering in proportion to the density of states, which in doped crystals missed measurements by more, nearly always falling short, and sometimes had the wrong sign.", "Doping only moves the Fermi level in the static crystal's bands, which is crude at 10²¹ per cm³. Phonon drag and polarons are left out, and whether the crystal can be so doped or so heated isn't calculated.", "The remaining notes are on the crystal's structure and ground state.", "In a wide-gap oxide of Ti, V, Nb, Ta, Mo or W, the gap in r²SCAN is typically 0 to 15% below the measured edge of absorption, by our tests."], "caution": "Some of these results are doubtful; see the notes after them.", "values": {"net_doping_per_cm3": [1e+18, 1e+19, 1e+20, 1e+21], "seebeck_coefficient_microvolt_per_K": {"300 K": [776, 577, 379, 183], "600 K": [829, 631, 432, 234], "900 K": [866, 668, 469, 272]}, "seebeck_coefficient_with_scattering_by_density_of_states_microvolt_per_K": {"300 K": [767, 568, 370, 175], "600 K": [842, 644, 446, 250], "900 K": [881, 683, 485, 287]}, "seebeck_coefficient_by_axis_microvolt_per_K": {"best conducting": {"300 K": [802, 604, 406, 209], "600 K": [850, 652, 453, 254], "900 K": [882, 683, 485, 286]}, "second": {"300 K": [746, 547, 349, 148], "600 K": [793, 594, 396, 196], "900 K": [834, 636, 437, 240]}, "third": {"300 K": [788, 589, 391, 193], "600 K": [832, 634, 435, 235], "900 K": [864, 665, 467, 268]}}, "conductivity_over_relaxation_time_1e18_per_ohm_m_s": {"300 K": [0.003, 0.03, 0.29, 2.8], "600 K": [0.0023, 0.022, 0.22, 2.1], "900 K": [0.0019, 0.019, 0.19, 1.9]}, "conductivity_over_relaxation_time_by_axis_1e18_per_ohm_m_s": {"best conducting": {"300 K": [0.0041, 0.041, 0.41, 4.1], "600 K": [0.0038, 0.038, 0.38, 3.7], "900 K": [0.0036, 0.036, 0.36, 3.5]}, "second": {"300 K": [0.004, 0.039, 0.39, 3.3], "600 K": [0.0023, 0.023, 0.23, 2.0], "900 K": [0.0017, 0.017, 0.16, 1.5]}, "third": {"300 K": [0.00083, 0.0083, 0.082, 0.79], "600 K": [0.00067, 0.0067, 0.067, 0.64], "900 K": [0.00058, 0.0058, 0.057, 0.56]}}, "fermi_level_below_the_valence_band_top_eV": {"300 K": [-0.18, -0.12, -0.06, 0.0], "600 K": [-0.41, -0.29, -0.17, -0.05], "900 K": [-0.65, -0.47, -0.29, -0.1]}, "conductivity_mass_in_electron_masses": {"300 K": [9.5, 9.5, 9.6, 10], "600 K": [13, 13, 13, 13], "900 K": [15, 15, 15, 15]}, "seebeck_mass_in_electron_masses": {"300 K": [8.9, 8.9, 8.8, 8.2], "600 K": [6.7, 6.7, 6.7, 6.4], "900 K": [6.0, 6.0, 6.0, 5.8]}, "highest_power_factor_over_relaxation_time_1e10_W_per_m_K2_s": {"300 K": 9.2, "600 K": 12, "900 K": 14}, "doping_at_that_power_factor_per_cm3": {"300 K": 1e+21, "600 K": 1e+21, "900 K": 1e+21}, "seebeck_coefficient_at_that_power_factor_microvolt_per_K": {"300 K": 183, "600 K": 234, "900 K": 272}, "gap_of_these_bands_eV": 4.63}, "structure": {"cell": {"a": 15.377, "b": 3.743, "c": 9.163, "beta": 99.5}, "sites": [["Li", "4i", 0.049, 0, 0.7527], ["Ti", "4i", 0.115, 0, 0.0939], ["Ti", "4i", 0.167, 0, 0.4354], ["Ti", "4i", 0.2295, 0, 0.7711], ["O", "2a", 0, 0, 0], ["O", "4i", 0.0736, 0, 0.2879], ["O", "4i", 0.1292, 0, 0.6129], ["O", "4i", 0.1584, 0, 0.9049], ["O", "4i", 0.2389, 0, 0.2432], ["O", "4i", 0.2958, 0, 0.5725], ["O", "4i", 0.3531, 0, 0.8878]], "relaxed_in": "r²SCAN", "starting_structure": "a measured one from the Crystallography Open Database"}, "ground_state": {"method": "r²SCAN", "program": "dft", "energy_above_hull_meV_per_atom": 27, "magnetic_order": "none"}, "notes_on_the_results": {"notes": ["The holes are so heavy that they may hop rather than move in bands, which the calculation assumes.", "The bands are r²SCAN's, corrected by a fit to HSE06's own levels at 39 k-points. Near the edges the fit misses a point that is left out of it by about 3 meV, on average.", "The bands have a gap of 4.63 eV, against a gap of 3.43 eV in r²SCAN with spin–orbit coupling.", "Within 0.3 eV of their top, the valence bands have maxima at the zone-boundary point k = (0.5, 0.5, 0) (one valley), at a point near k = (0, 0.52, 0) (2 valleys, 0.03 eV lower), at Γ (one valley, 0.08 eV lower) and at a point near k = (1, 0.28, −0.5) (2 valleys, 0.22 eV lower). Here k is in the reciprocal axes of the conventional cell. Valleys with a barrier of under 15 meV between them count as one. Where two bands cross, the interpolation can make the crossing look like a valley.", "The sums count the calculated bands' states within 1.2 eV of the band edges, with BoltzTraP2's limit on the Fermi function's argument (fd._FD_XMAX) set to 60. For the second set, our script finds the mean squared velocity at each energy in bins of 0.005 meV, on up to eight randomly shifted k-meshes.", "BoltzTraP2 interpolated the bands from 1,755 k-points that symmetry leaves distinct, and misses further points near the edges by about 1 meV. The crystal's lattice planes lie up to 9.0 Å apart, so each k-point near a band edge was put on a line of 16 across the zone, at right angles to those planes. As a check, the sums were repeated with lines of half as many, and with a Fourier series that is smoother from one line to the next, each time with other random shifts. That changes the given tables of Seebeck coefficients and conductivities by 1% or less, with a coefficient's size taken as at least 86 μV/K and at most 500.", "The highest power factor is sought among the dopings of 10¹⁷ to 10²¹ per cm³ that give the coefficient the carriers' own sign, and leave the Fermi level within 0.5 eV of the gap. At 300, 600 and 900 K it is still rising at one of those limits."]}, "run_times": {"this_property": ["r²SCAN+SOC single point with band energies, 5 runs (21 atoms, 36 k-points): from 14 s (bands at 48 k-points) to 37 s (bands at 57 k-points) on 16 vCPUs, summing to 1.8 min.", "Gaussian-process model of a hybrid's correction to the bands, 3 runs: 1 to 2 s each on 4 vCPUs (AMD EPYC), summing to 5 s.", "HSE06+SOC single point with band energies, 4 runs (21 atoms, 25 k-points, light settings): from 62 s (bands at 6 k-points) to 2.5 min (bands at 9 k-points) on 32 vCPUs (Intel Xeon), summing to 6.9 min.", "r²SCAN+SOC single point with band energies, 19 runs (21 atoms, 36 k-points): from 33 s (bands at 83 k-points) to 4.6 min (bands at 84 k-points) on 16 vCPUs (Intel Xeon), summing to 30 min.", "BoltzTraP2, band interpolation and Boltzmann transport, 3 runs (21 atoms, 22 bands): from 24 s (887 irreducible k-points) to 38 s (1,755 irreducible k-points) on 4 vCPUs (AMD EPYC), summing to 97 s.", "BoltzTraP2, band interpolation and search for valleys (21 atoms, 22 bands, 172 irreducible k-points): 3 s on 4 vCPUs (AMD EPYC).", "Together these used 12 vCPU-hours."]}}